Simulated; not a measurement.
{"material": "amorphous Ba₀.₅Si₀.₅O₁.₂₉N₀.₁₄ on GaN", "family": "amorphous insulators on GaN and silicon carbide", "design": {"channel": "GaN", "host": "Ba", "guest": "Si", "share": 0.5, "nitrogen": 0.1}, "what": "one periodic stack of amorphous Ba₀.₅Si₀.₅O₁.₂₉N₀.₁₄ and GaN(0001), with two interfaces", "formula": "Ba23Ga120H18N128O66Si23", "method": "Quenched from the melt with the learned potential PET-MAD, and partly relaxed in r²SCAN with the channel's inner planes held. The barriers use this stack's line-up, HSE06 edges for the channel, and dielectric-dependent PBE0 edges for the vibrating glass. The channel is two mirrored halves, whose backs are capped with hydrogen and face each other across a gap.", "check_against_measurements": {"summary": "Barriers for holes were compared with 18 photoemission values from three groups, mostly of simple oxides on GaN. A change of insulator within one group's values was 0.63 eV off, against 1.03 eV for predicting no change, but among the metal oxides alone it was hardly better than predicting no change. Barriers for electrons failed the same check (1.6 eV off, no better than no change), and oxynitrides, the interface's own dipole and the other properties are unchecked.", "properties": {"barrier for holes": {"bar": "missed, with an error in a change of 0.63 eV, where 0.5 was allowed and predicting no change gives 1.03", "least_change_taken_as_resolved": "0.65 eV"}}, "failed": {"barrier for electrons": "an error in a change of 1.63 eV, against a bar of 0.50 and 1.60 for predicting no change"}}, "known_limit": "Against 12 measured cases on GaN and SiC, ten of this method's conduction edges were within about 0.8 eV, as often high as low. MgO's was about 3 eV too low, and that of an oxide of Al and Ti 1.5 eV too high. So a change in the barrier for electrons between insulators was no better than predicting none.", "caveats": ["By our own rule, a cell is partly crystallised if its cations' strongest Bragg peak is over half a perfect crystal's. Glassy ones have 0.15 to 0.4 of it, and some lie between.", "The hybrid's gaps of these glasses can miss those of real films by about 2 eV either way. Silica's is 9.9 eV against a measured 8.9 (Afanas'ev and Stesmans, 2000), and MgO's barriers on GaN are 2.3 eV for holes and 0.1 for electrons, against a measured 1.2 and 2.8 (Supardan and colleagues, 2019)."], "against_photoemission": "This very pair wasn't compared. In the check's SiO₂ on GaN, the barrier for holes is within 0.1 eV of the median of 2 series of measurements (whose values span 1.2 eV). Nitrogen moves the valence edge, and this design may miss by another amount.", "quench_ps": 13.8, "partly_crystallised": false, "strongest_bragg_peak_of_the_cations": 0.165, "barriers_ev": {"electrons": 2.528, "holes": 0.264}, "r2scan_gap_at_one_k_point_ev": 0.464, "largest_force_left_ev_angstrom": 0.155, "structure_from_learned_potential": {"lattice_angstrom": [[9.567, 5.524, 0.0], [-9.567, 5.524, 0.0], [0.0, 0.0, 50.242]], "sites_fractional": [["Ga", 0.0035, 0.5025, 0.5573], ["Ga", 0.1684, 0.8361, 0.5572], ["Ga", 0.0013, 0.9988, 0.556], ["Ga", 0.1656, 0.3306, 0.5573], ["Ga", 0.3371, 0.6697, 0.5505], ["Ga", 0.332, 0.1639, 0.5611], ["Ga", 0.5031, 0.4979, 0.5591], ["Ga", 0.6741, 0.836, 0.5597], ["Ga", 0.5094, 0.9981, 0.5643], ["Ga", 0.6636, 0.3312, 0.5591], ["Ga", 0.8349, 0.6657, 0.5568], ["Ga", 0.836, 0.1724, 0.5579], ["N", 0.1696, 0.6697, 0.5449], ["N", 0.3411, 0.9997, 0.5477], ["N", 0.1687, 0.1668, 0.5454], ["N", 0.3357, 0.4998, 0.5465], ["N", 0.5066, 0.8348, 0.5459], ["N", 0.4988, 0.3322, 0.5454], ["N", 0.6668, 0.6663, 0.5463], ["N", 0.8353, 0.0041, 0.5458], ["N", 0.6655, 0.1654, 0.5468], ["N", 0.8335, 0.4972, 0.5461], ["N", 0.0009, 0.8314, 0.5437], ["N", 0.0033, 0.3361, 0.5442], ["Ga", 0.165, 0.6672, 0.5055], ["Ga", 0.336, 0.0012, 0.5082], ["Ga", 0.1679, 0.1665, 0.5067], ["Ga", 0.3339, 0.4978, 0.5061], ["Ga", 0.5037, 0.8372, 0.5065], ["Ga", 0.4996, 0.3325, 0.5071], ["Ga", 0.6663, 0.6667, 0.5071], ["Ga", 0.8336, 0.0009, 0.5068], ["Ga", 0.6657, 0.1662, 0.5076], ["Ga", 0.8324, 0.4988, 0.5069], ["Ga", 0.0001, 0.833, 0.5057], ["Ga", 0.9999, 0.3331, 0.5062], ["N", 0.0, 0.5, 0.494], ["N", 0.1667, 0.8333, 0.494], ["N", 0.0, 0.0, 0.494], ["N", 0.1667, 0.3333, 0.494], ["N", 0.3333, 0.6667, 0.494], ["N", 0.3333, 0.1667, 0.494], ["N", 0.5, 0.5, 0.494], ["N", 0.6667, 0.8333, 0.494], ["N", 0.5, 0.0, 0.494], ["N", 0.6667, 0.3333, 0.494], ["N", 0.8333, 0.6667, 0.494], ["N", 0.8333, 0.1667, 0.494], ["Ga", 0.0, 0.5, 0.4551], ["Ga", 0.1667, 0.8333, 0.4551], ["Ga", 0.0, 0.0, 0.4551], ["Ga", 0.1667, 0.3333, 0.4551], ["Ga", 0.3333, 0.6667, 0.4551], ["Ga", 0.3333, 0.1667, 0.4551], ["Ga", 0.5, 0.5, 0.4551], ["Ga", 0.6667, 0.8333, 0.4551], ["Ga", 0.5, 0.0, 0.4551], ["Ga", 0.6667, 0.3333, 0.4551], ["Ga", 0.8333, 0.6667, 0.4551], ["Ga", 0.8333, 0.1667, 0.4551], ["N", 0.1667, 0.6667, 0.4423], ["N", 0.3333, 1.0, 0.4423], ["N", 0.1667, 0.1667, 0.4423], ["N", 0.3333, 0.5, 0.4423], ["N", 0.5, 0.8333, 0.4423], ["N", 0.5, 0.3333, 0.4423], ["N", 0.6667, 0.6667, 0.4423], ["N", 0.8333, 1.0, 0.4423], ["N", 0.6667, 0.1667, 0.4423], ["N", 0.8333, 0.5, 0.4423], ["N", 0.0, 0.8333, 0.4423], ["N", 1.0, 0.3333, 0.4423], ["Ga", 0.1667, 0.6667, 0.4034], ["Ga", 0.3333, 1.0, 0.4034], ["Ga", 0.1667, 0.1667, 0.4034], ["Ga", 0.3333, 0.5, 0.4034], ["Ga", 0.5, 0.8333, 0.4034], ["Ga", 0.5, 0.3333, 0.4034], ["Ga", 0.6667, 0.6667, 0.4034], ["Ga", 0.8333, 1.0, 0.4034], ["Ga", 0.6667, 0.1667, 0.4034], ["Ga", 0.8333, 0.5, 0.4034], ["Ga", 0.0, 0.8333, 0.4034], ["Ga", 1.0, 0.3333, 0.4034], ["N", 0.0, 0.5, 0.3906], ["N", 0.1667, 0.8333, 0.3906], ["N", 0.0, 0.0, 0.3906], ["N", 0.1667, 0.3333, 0.3906], ["N", 0.3333, 0.6667, 0.3906], ["N", 0.3333, 0.1667, 0.3906], ["N", 0.5, 0.5, 0.3906], ["N", 0.6667, 0.8333, 0.3906], ["N", 0.5, 0.0, 0.3906], ["N", 0.6667, 0.3333, 0.3906], ["N", 0.8333, 0.6667, 0.3906], ["N", 0.8333, 0.1667, 0.3906], ["Ga", 0.0, 0.5, 0.3517], ["Ga", 0.1667, 0.8333, 0.3517], ["Ga", 0.0, 0.0, 0.3517], ["Ga", 0.1667, 0.3333, 0.3517], ["Ga", 0.3333, 0.6667, 0.3517], ["Ga", 0.3333, 0.1667, 0.3517], ["Ga", 0.5, 0.5, 0.3517], ["Ga", 0.6667, 0.8333, 0.3517], ["Ga", 0.5, 0.0, 0.3517], ["Ga", 0.6667, 0.3333, 0.3517], ["Ga", 0.8333, 0.6667, 0.3517], ["Ga", 0.8333, 0.1667, 0.3517], ["N", 0.1667, 0.6667, 0.3389], ["N", 0.3333, 1.0, 0.3389], ["N", 0.1667, 0.1667, 0.3389], ["N", 0.3333, 0.5, 0.3389], ["N", 0.5, 0.8333, 0.3389], ["N", 0.5, 0.3333, 0.3389], ["N", 0.6667, 0.6667, 0.3389], ["N", 0.8333, 1.0, 0.3389], ["N", 0.6667, 0.1667, 0.3389], ["N", 0.8333, 0.5, 0.3389], ["N", 0.0, 0.8333, 0.3389], ["N", 1.0, 0.3333, 0.3389], ["H", 0.3333, 1.0, 0.3186], ["H", 0.1667, 0.1667, 0.3186], ["H", 0.3333, 0.5, 0.3186], ["H", 0.5, 0.8333, 0.3186], ["H", 0.6667, 0.6667, 0.3186], ["H", 0.6667, 0.1667, 0.3186], ["H", 0.8333, 0.5, 0.3186], ["H", 0.0, 0.8333, 0.3186], ["H", 1.0, 0.3333, 0.3186], ["Ga", 0.9944, 0.4932, 0.997], ["Ga", 0.1665, 0.8282, 0.0003], ["Ga", 0.9976, 0.0008, 0.9979], ["Ga", 0.1637, 0.3317, 0.9993], ["Ga", 0.3359, 0.6646, 0.9954], ["Ga", 0.3304, 0.1572, 0.9998], ["Ga", 0.5017, 0.4982, 0.0011], ["Ga", 0.666, 0.8258, 0.0016], ["Ga", 0.4985, 0.995, 0.0009], ["Ga", 0.6657, 0.3337, 0.0099], ["Ga", 0.8337, 0.6655, 0.0005], ["Ga", 0.8341, 0.164, 0.0014], ["N", 0.1642, 0.6593, 0.0111], ["N", 0.333, 0.9954, 0.0139], ["N", 0.167, 0.1646, 0.0116], ["N", 0.3327, 0.4965, 0.0115], ["N", 0.4998, 0.8301, 0.0123], ["N", 0.494, 0.3264, 0.0133], ["N", 0.6669, 0.661, 0.0148], ["N", 0.8317, 0.9959, 0.0131], ["N", 0.666, 0.1645, 0.0128], ["N", 0.834, 0.5003, 0.0138], ["N", 0.0007, 0.835, 0.0115], ["N", 0.9988, 0.3319, 0.0131], ["Ga", 0.1671, 0.6652, 0.0503], ["Ga", 0.333, 0.9993, 0.0521], ["Ga", 0.1661, 0.1664, 0.051], ["Ga", 0.3325, 0.5002, 0.0508], ["Ga", 0.499, 0.8314, 0.0513], ["Ga", 0.4962, 0.3326, 0.0529], ["Ga", 0.667, 0.6661, 0.0525], ["Ga", 0.8337, 0.9989, 0.0518], ["Ga", 0.6667, 0.1635, 0.0529], ["Ga", 0.8373, 0.5034, 0.0528], ["Ga", 0.0007, 0.8347, 0.0511], ["Ga", 0.0007, 0.3343, 0.0515], ["N", 0.0, 0.5, 0.0644], ["N", 0.1667, 0.8333, 0.0644], ["N", 0.0, 0.0, 0.0644], ["N", 0.1667, 0.3333, 0.0644], ["N", 0.3333, 0.6667, 0.0644], ["N", 0.3333, 0.1667, 0.0644], ["N", 0.5, 0.5, 0.0644], ["N", 0.6667, 0.8333, 0.0644], ["N", 0.5, 0.0, 0.0644], ["N", 0.6667, 0.3333, 0.0644], ["N", 0.8333, 0.6667, 0.0644], ["N", 0.8333, 0.1667, 0.0644], ["Ga", 0.0, 0.5, 0.1034], ["Ga", 0.1667, 0.8333, 0.1034], ["Ga", 0.0, 0.0, 0.1034], ["Ga", 0.1667, 0.3333, 0.1034], ["Ga", 0.3333, 0.6667, 0.1034], ["Ga", 0.3333, 0.1667, 0.1034], ["Ga", 0.5, 0.5, 0.1034], ["Ga", 0.6667, 0.8333, 0.1034], ["Ga", 0.5, 0.0, 0.1034], ["Ga", 0.6667, 0.3333, 0.1034], ["Ga", 0.8333, 0.6667, 0.1034], ["Ga", 0.8333, 0.1667, 0.1034], ["N", 0.1667, 0.6667, 0.1161], ["N", 0.3333, 1.0, 0.1161], ["N", 0.1667, 0.1667, 0.1161], ["N", 0.3333, 0.5, 0.1161], ["N", 0.5, 0.8333, 0.1161], ["N", 0.5, 0.3333, 0.1161], ["N", 0.6667, 0.6667, 0.1161], ["N", 0.8333, 1.0, 0.1161], ["N", 0.6667, 0.1667, 0.1161], ["N", 0.8333, 0.5, 0.1161], ["N", 0.0, 0.8333, 0.1161], ["N", 1.0, 0.3333, 0.1161], ["Ga", 0.1667, 0.6667, 0.1551], ["Ga", 0.3333, 1.0, 0.1551], ["Ga", 0.1667, 0.1667, 0.1551], ["Ga", 0.3333, 0.5, 0.1551], ["Ga", 0.5, 0.8333, 0.1551], ["Ga", 0.5, 0.3333, 0.1551], ["Ga", 0.6667, 0.6667, 0.1551], ["Ga", 0.8333, 1.0, 0.1551], ["Ga", 0.6667, 0.1667, 0.1551], ["Ga", 0.8333, 0.5, 0.1551], ["Ga", 0.0, 0.8333, 0.1551], ["Ga", 1.0, 0.3333, 0.1551], ["N", 0.0, 0.5, 0.1678], ["N", 0.1667, 0.8333, 0.1678], ["N", 0.0, 0.0, 0.1678], ["N", 0.1667, 0.3333, 0.1678], ["N", 0.3333, 0.6667, 0.1678], ["N", 0.3333, 0.1667, 0.1678], ["N", 0.5, 0.5, 0.1678], ["N", 0.6667, 0.8333, 0.1678], ["N", 0.5, 0.0, 0.1678], ["N", 0.6667, 0.3333, 0.1678], ["N", 0.8333, 0.6667, 0.1678], ["N", 0.8333, 0.1667, 0.1678], ["Ga", 0.0, 0.5, 0.2068], ["Ga", 0.1667, 0.8333, 0.2068], ["Ga", 0.0, 0.0, 0.2068], ["Ga", 0.1667, 0.3333, 0.2068], ["Ga", 0.3333, 0.6667, 0.2068], ["Ga", 0.3333, 0.1667, 0.2068], ["Ga", 0.5, 0.5, 0.2068], ["Ga", 0.6667, 0.8333, 0.2068], ["Ga", 0.5, 0.0, 0.2068], ["Ga", 0.6667, 0.3333, 0.2068], ["Ga", 0.8333, 0.6667, 0.2068], ["Ga", 0.8333, 0.1667, 0.2068], ["N", 0.1667, 0.6667, 0.2195], ["N", 0.3333, 1.0, 0.2195], ["N", 0.1667, 0.1667, 0.2195], ["N", 0.3333, 0.5, 0.2195], ["N", 0.5, 0.8333, 0.2195], ["N", 0.5, 0.3333, 0.2195], ["N", 0.6667, 0.6667, 0.2195], ["N", 0.8333, 1.0, 0.2195], ["N", 0.6667, 0.1667, 0.2195], ["N", 0.8333, 0.5, 0.2195], ["N", 0.0, 0.8333, 0.2195], ["N", 1.0, 0.3333, 0.2195], ["H", 0.3333, 1.0, 0.2398], ["H", 0.1667, 0.1667, 0.2398], ["H", 0.3333, 0.5, 0.2398], ["H", 0.5, 0.8333, 0.2398], ["H", 0.6667, 0.6667, 0.2398], ["H", 0.6667, 0.1667, 0.2398], ["H", 0.8333, 0.5, 0.2398], ["H", 0.0, 0.8333, 0.2398], ["H", 1.0, 0.3333, 0.2398], ["Si", 0.3233, 0.7818, 0.6844], ["Ba", 0.3217, 0.7797, 0.8548], ["Ba", 0.1544, 0.041, 0.8478], ["O", 0.196, 0.8556, 0.9642], ["O", 0.9897, 0.0363, 0.9613], ["Ba", 0.3306, 0.9625, 0.628], ["Si", 0.8158, 0.8276, 0.8627], ["O", 0.3339, 0.9558, 0.9215], ["Ba", 0.6931, 0.6486, 0.634], ["O", 0.3569, 0.0158, 0.87], ["O", 0.312, 0.3792, 0.6565], ["O", 0.3631, 0.4279, 0.7587], ["O", 0.7379, 0.6959, 0.6913], ["O", 0.2444, 0.1275, 0.8002], ["Si", 0.7237, 0.9495, 0.8195], ["O", 0.8205, 0.6616, 0.9638], ["O", 0.8641, 0.225, 0.5937], ["N", 0.5353, 0.9747, 0.6007], ["O", 0.5748, 0.993, 0.7375], ["O", 0.4767, 0.3247, 0.6901], ["O", 0.3445, 0.1349, 0.9629], ["Si", 0.8102, 0.708, 0.7198], ["O", 0.1945, 0.3365, 0.7164], ["O", 0.4492, 0.2281, 0.7643], ["O", 0.745, 0.027, 0.6384], ["O", 0.9492, 0.8563, 0.7234], ["O", 0.4984, 0.4766, 0.5967], ["Si", 0.8235, 0.4154, 0.7218], ["O", 0.6612, 0.6735, 0.8607], ["Si", 0.3865, 0.2875, 0.6633], ["O", 0.6889, 0.8915, 0.7889], ["Ba", 0.7286, 0.2499, 0.6384], ["Si", 0.2186, 0.3087, 0.7465], ["O", 0.5103, 0.3312, 0.6388], ["Si", 0.6844, 0.1319, 0.7519], ["N", 0.6471, 0.1733, 0.7842], ["Si", 0.9803, 0.1751, 0.9511], ["Ba", 0.6528, 0.9051, 0.6858], ["O", 0.2005, 0.1504, 0.7492], ["Ba", 0.6035, 0.8747, 0.9254], ["O", 0.2315, 0.7902, 0.7091], ["Si", 0.262, 0.4426, 0.8634], ["O", 0.917, 0.364, 0.7872], ["O", 0.0357, 0.5046, 0.5934], ["Ba", 0.4699, 0.5246, 0.7128], ["N", 0.8454, 0.9216, 0.8343], ["Ba", 0.152, 0.5532, 0.9299], ["O", 0.9398, 0.7868, 0.866], ["O", 0.4908, 0.0086, 0.9638], ["O", 0.7047, 0.682, 0.7463], ["Ba", 0.7114, 0.2969, 0.942], ["O", 0.3922, 0.6852, 0.6912], ["O", 0.8449, 0.1589, 0.7506], ["Ba", 0.3533, 0.3371, 0.9278], ["Ba", 0.0994, 0.447, 0.686], ["Ba", 0.1134, 0.7057, 0.7595], ["N", 0.8329, 0.5692, 0.7315], ["Ba", 0.3103, 0.5755, 0.6279], ["O", 0.1436, 0.338, 0.5941], ["Si", 0.6164, 0.3001, 0.7692], ["O", 0.6683, 0.7839, 0.9664], ["O", 0.0137, 0.3531, 0.6363], ["N", 0.1485, 0.4778, 0.8777], ["O", 0.2721, 0.1188, 0.6627], ["O", 0.5449, 0.7763, 0.6373], ["Ba", 0.9784, 0.8688, 0.9199], ["Ba", 0.9298, 0.6026, 0.8277], ["Ba", 0.0759, 0.8556, 0.6817], ["O", 0.8249, 0.1277, 0.8149], ["O", 0.1336, 0.8199, 0.5936], ["Si", 0.6725, 0.6476, 0.9535], ["O", 0.0978, 0.3063, 0.7662], ["Si", 0.7865, 0.2474, 0.8074], ["O", 0.4446, 0.9424, 0.6765], ["O", 0.5451, 0.497, 0.9655], ["O", 0.5765, 0.9152, 0.8328], ["Si", 0.6298, 0.9132, 0.6171], ["O", 0.3933, 0.5764, 0.8438], ["N", 0.6862, 0.281, 0.7387], ["O", 0.1276, 0.3111, 0.9626], ["O", 0.0053, 0.9694, 0.5918], ["O", 0.9469, 0.4665, 0.9623], ["N", 0.3379, 0.1798, 0.5979], ["Si", 0.5055, 0.6282, 0.8704], ["O", 0.5002, 0.2177, 0.9098], ["Si", 0.4854, 0.3236, 0.6058], ["O", 0.9856, 0.838, 0.6353], ["Si", 0.3606, 0.0805, 0.8987], ["O", 0.2053, 0.2989, 0.8469], ["Ba", 0.4451, 0.8726, 0.7881], ["O", 0.6949, 0.8446, 0.5959], ["O", 0.667, 0.6582, 0.9224], ["Ba", 0.9276, 0.9591, 0.7738], ["Si", 0.7723, 0.5963, 0.7637], ["O", 0.3502, 0.6617, 0.9601], ["O", 0.4052, 0.4673, 0.8827], ["O", 0.8217, 0.9202, 0.8886], ["O", 0.8382, 0.388, 0.6911], ["Ba", 0.0845, 0.1395, 0.6312], ["Ba", 0.4179, 0.4124, 0.8071], ["O", 0.2157, 0.712, 0.6591], ["Si", 0.3399, 0.9886, 0.9533], ["O", 0.9729, 0.4248, 0.7364], ["Ba", 0.9302, 0.2052, 0.8685], ["O", 0.2749, 0.9652, 0.7614], ["O", 0.9683, 0.1956, 0.9201], ["Si", 0.0105, 0.3557, 0.6041], ["O", 0.2224, 0.0987, 0.9013], ["O", 0.7877, 0.3326, 0.8325], ["O", 0.9035, 0.7113, 0.7806], ["O", 0.8553, 0.6864, 0.5934], ["N", 0.6729, 0.457, 0.7821], ["O", 0.8343, 0.1572, 0.9646], ["Ba", 0.4151, 0.091, 0.714], ["O", 0.4823, 0.7376, 0.8867], ["Si", 0.9957, 0.8265, 0.6035], ["Si", 0.9624, 0.3177, 0.7603], ["Si", 0.2872, 0.1077, 0.7711], ["O", 0.1876, 0.7258, 0.8085], ["O", 0.6354, 0.3362, 0.5958]]}, "structure_after_r2scan": {"lattice_angstrom": [[9.567, 5.524, 0.0], [-9.567, 5.524, 0.0], [0.0, 0.0, 50.242]], "sites_fractional": [["Ga", 0.0029, 0.5029, 0.5575], ["Ga", 0.1675, 0.8369, 0.5576], ["Ga", 0.0007, 0.9993, 0.5563], ["Ga", 0.1649, 0.331, 0.5577], ["Ga", 0.3366, 0.6703, 0.551], ["Ga", 0.3319, 0.165, 0.5612], ["Ga", 0.5029, 0.4987, 0.5593], ["Ga", 0.6734, 0.8364, 0.5599], ["Ga", 0.5086, 0.998, 0.5645], ["Ga", 0.663, 0.3318, 0.5594], ["Ga", 0.8344, 0.6662, 0.5574], ["Ga", 0.8355, 0.1733, 0.5581], ["N", 0.1689, 0.6703, 0.545], ["N", 0.3403, 0.0001, 0.5477], ["N", 0.1679, 0.1674, 0.5455], ["N", 0.3352, 0.5001, 0.5465], ["N", 0.5063, 0.835, 0.5459], ["N", 0.4992, 0.3335, 0.5453], ["N", 0.6669, 0.667, 0.5463], ["N", 0.8349, 0.0049, 0.5459], ["N", 0.6651, 0.1664, 0.5468], ["N", 0.8331, 0.498, 0.5463], ["N", 0.0002, 0.832, 0.5438], ["N", 0.0031, 0.3369, 0.5442], ["Ga", 0.165, 0.6674, 0.5058], ["Ga", 0.3359, 0.0012, 0.5084], ["Ga", 0.1678, 0.1666, 0.5069], ["Ga", 0.3338, 0.4979, 0.5063], ["Ga", 0.5037, 0.8372, 0.5067], ["Ga", 0.4996, 0.3326, 0.5072], ["Ga", 0.6664, 0.6668, 0.5073], ["Ga", 0.8336, 0.0011, 0.507], ["Ga", 0.6656, 0.1664, 0.5078], ["Ga", 0.8322, 0.4989, 0.5071], ["Ga", 1.0, 0.8331, 0.5059], ["Ga", 0.9999, 0.3332, 0.5063], ["N", 0.0, 0.5, 0.494], ["N", 0.1667, 0.8333, 0.494], ["N", 0.0, 0.0, 0.494], ["N", 0.1667, 0.3333, 0.494], ["N", 0.3333, 0.6667, 0.494], ["N", 0.3333, 0.1667, 0.494], ["N", 0.5, 0.5, 0.494], ["N", 0.6667, 0.8333, 0.494], ["N", 0.5, 0.0, 0.494], ["N", 0.6667, 0.3333, 0.494], ["N", 0.8333, 0.6667, 0.494], ["N", 0.8333, 0.1667, 0.494], ["Ga", 0.0, 0.5, 0.4551], ["Ga", 0.1667, 0.8333, 0.4551], ["Ga", 0.0, 0.0, 0.4551], ["Ga", 0.1667, 0.3333, 0.4551], ["Ga", 0.3333, 0.6667, 0.4551], ["Ga", 0.3333, 0.1667, 0.4551], ["Ga", 0.5, 0.5, 0.4551], ["Ga", 0.6667, 0.8333, 0.4551], ["Ga", 0.5, 0.0, 0.4551], ["Ga", 0.6667, 0.3333, 0.4551], ["Ga", 0.8333, 0.6667, 0.4551], ["Ga", 0.8333, 0.1667, 0.4551], ["N", 0.1667, 0.6667, 0.4423], ["N", 0.3333, 1.0, 0.4423], ["N", 0.1667, 0.1667, 0.4423], ["N", 0.3333, 0.5, 0.4423], ["N", 0.5, 0.8333, 0.4423], ["N", 0.5, 0.3333, 0.4423], ["N", 0.6667, 0.6667, 0.4423], ["N", 0.8333, 1.0, 0.4423], ["N", 0.6667, 0.1667, 0.4423], ["N", 0.8333, 0.5, 0.4423], ["N", 0.0, 0.8333, 0.4423], ["N", 1.0, 0.3333, 0.4423], ["Ga", 0.1667, 0.6667, 0.4034], ["Ga", 0.3333, 1.0, 0.4034], ["Ga", 0.1667, 0.1667, 0.4034], ["Ga", 0.3333, 0.5, 0.4034], ["Ga", 0.5, 0.8333, 0.4034], ["Ga", 0.5, 0.3333, 0.4034], ["Ga", 0.6667, 0.6667, 0.4034], ["Ga", 0.8333, 1.0, 0.4034], ["Ga", 0.6667, 0.1667, 0.4034], ["Ga", 0.8333, 0.5, 0.4034], ["Ga", 0.0, 0.8333, 0.4034], ["Ga", 1.0, 0.3333, 0.4034], ["N", 0.0, 0.5, 0.3906], ["N", 0.1667, 0.8333, 0.3906], ["N", 0.0, 0.0, 0.3906], ["N", 0.1667, 0.3333, 0.3906], ["N", 0.3333, 0.6667, 0.3906], ["N", 0.3333, 0.1667, 0.3906], ["N", 0.5, 0.5, 0.3906], ["N", 0.6667, 0.8333, 0.3906], ["N", 0.5, 0.0, 0.3906], ["N", 0.6667, 0.3333, 0.3906], ["N", 0.8333, 0.6667, 0.3906], ["N", 0.8333, 0.1667, 0.3906], ["Ga", 0.0, 0.5, 0.3517], ["Ga", 0.1667, 0.8333, 0.3517], ["Ga", 0.0, 0.0, 0.3517], ["Ga", 0.1667, 0.3333, 0.3517], ["Ga", 0.3333, 0.6667, 0.3517], ["Ga", 0.3333, 0.1667, 0.3517], ["Ga", 0.5, 0.5, 0.3517], ["Ga", 0.6667, 0.8333, 0.3517], ["Ga", 0.5, 0.0, 0.3517], ["Ga", 0.6667, 0.3333, 0.3517], ["Ga", 0.8333, 0.6667, 0.3517], ["Ga", 0.8333, 0.1667, 0.3517], ["N", 0.1667, 0.6667, 0.3389], ["N", 0.3333, 1.0, 0.3389], ["N", 0.1667, 0.1667, 0.3389], ["N", 0.3333, 0.5, 0.3389], ["N", 0.5, 0.8333, 0.3389], ["N", 0.5, 0.3333, 0.3389], ["N", 0.6667, 0.6667, 0.3389], ["N", 0.8333, 1.0, 0.3389], ["N", 0.6667, 0.1667, 0.3389], ["N", 0.8333, 0.5, 0.3389], ["N", 0.0, 0.8333, 0.3389], ["N", 1.0, 0.3333, 0.3389], ["H", 0.3333, 1.0, 0.3186], ["H", 0.1667, 0.1667, 0.3186], ["H", 0.3333, 0.5, 0.3186], ["H", 0.5, 0.8333, 0.3186], ["H", 0.6667, 0.6667, 0.3186], ["H", 0.6667, 0.1667, 0.3186], ["H", 0.8333, 0.5, 0.3186], ["H", 0.0, 0.8333, 0.3186], ["H", 1.0, 0.3333, 0.3186], ["Ga", 0.995, 0.4959, 0.9967], ["Ga", 0.1667, 0.8302, 0.0001], ["Ga", 0.9958, 0.0028, 0.9974], ["Ga", 0.1622, 0.3333, 0.9988], ["Ga", 0.3343, 0.6643, 0.9961], ["Ga", 0.3285, 0.1587, 0.9997], ["Ga", 0.5028, 0.5022, 0.0002], ["Ga", 0.6648, 0.8289, 0.0015], ["Ga", 0.4974, 0.997, 0.0003], ["Ga", 0.6657, 0.3354, 0.0082], ["Ga", 0.8341, 0.6686, 0.0002], ["Ga", 0.8324, 0.1659, 0.0023], ["N", 0.164, 0.6615, 0.0114], ["N", 0.3326, 0.9975, 0.0138], ["N", 0.165, 0.1659, 0.0115], ["N", 0.3324, 0.4961, 0.0116], ["N", 0.4986, 0.8323, 0.0124], ["N", 0.4943, 0.3291, 0.0126], ["N", 0.6671, 0.664, 0.0146], ["N", 0.8315, 0.9977, 0.0133], ["N", 0.664, 0.1658, 0.0132], ["N", 0.8336, 0.5023, 0.0134], ["N", 0.0015, 0.838, 0.0114], ["N", 0.9988, 0.3346, 0.0132], ["Ga", 0.1668, 0.6655, 0.0503], ["Ga", 0.3329, 0.9994, 0.0519], ["Ga", 0.1656, 0.1666, 0.0507], ["Ga", 0.3325, 0.4998, 0.0507], ["Ga", 0.4989, 0.8321, 0.0511], ["Ga", 0.4966, 0.3329, 0.0523], ["Ga", 0.6669, 0.6664, 0.0523], ["Ga", 0.8337, 0.9988, 0.0517], ["Ga", 0.6661, 0.1642, 0.0527], ["Ga", 0.8367, 0.5032, 0.0523], ["Ga", 0.0008, 0.8352, 0.0508], ["Ga", 0.0011, 0.335, 0.0514], ["N", 0.0, 0.5, 0.0644], ["N", 0.1667, 0.8333, 0.0644], ["N", 0.0, 0.0, 0.0644], ["N", 0.1667, 0.3333, 0.0644], ["N", 0.3333, 0.6667, 0.0644], ["N", 0.3333, 0.1667, 0.0644], ["N", 0.5, 0.5, 0.0644], ["N", 0.6667, 0.8333, 0.0644], ["N", 0.5, 0.0, 0.0644], ["N", 0.6667, 0.3333, 0.0644], ["N", 0.8333, 0.6667, 0.0644], ["N", 0.8333, 0.1667, 0.0644], ["Ga", 0.0, 0.5, 0.1034], ["Ga", 0.1667, 0.8333, 0.1034], ["Ga", 0.0, 0.0, 0.1034], ["Ga", 0.1667, 0.3333, 0.1034], ["Ga", 0.3333, 0.6667, 0.1034], ["Ga", 0.3333, 0.1667, 0.1034], ["Ga", 0.5, 0.5, 0.1034], ["Ga", 0.6667, 0.8333, 0.1034], ["Ga", 0.5, 0.0, 0.1034], ["Ga", 0.6667, 0.3333, 0.1034], ["Ga", 0.8333, 0.6667, 0.1034], ["Ga", 0.8333, 0.1667, 0.1034], ["N", 0.1667, 0.6667, 0.1161], ["N", 0.3333, 1.0, 0.1161], ["N", 0.1667, 0.1667, 0.1161], ["N", 0.3333, 0.5, 0.1161], ["N", 0.5, 0.8333, 0.1161], ["N", 0.5, 0.3333, 0.1161], ["N", 0.6667, 0.6667, 0.1161], ["N", 0.8333, 1.0, 0.1161], ["N", 0.6667, 0.1667, 0.1161], ["N", 0.8333, 0.5, 0.1161], ["N", 0.0, 0.8333, 0.1161], ["N", 1.0, 0.3333, 0.1161], ["Ga", 0.1667, 0.6667, 0.1551], ["Ga", 0.3333, 1.0, 0.1551], ["Ga", 0.1667, 0.1667, 0.1551], ["Ga", 0.3333, 0.5, 0.1551], ["Ga", 0.5, 0.8333, 0.1551], ["Ga", 0.5, 0.3333, 0.1551], ["Ga", 0.6667, 0.6667, 0.1551], ["Ga", 0.8333, 1.0, 0.1551], ["Ga", 0.6667, 0.1667, 0.1551], ["Ga", 0.8333, 0.5, 0.1551], ["Ga", 0.0, 0.8333, 0.1551], ["Ga", 1.0, 0.3333, 0.1551], ["N", 0.0, 0.5, 0.1678], ["N", 0.1667, 0.8333, 0.1678], ["N", 0.0, 0.0, 0.1678], ["N", 0.1667, 0.3333, 0.1678], ["N", 0.3333, 0.6667, 0.1678], ["N", 0.3333, 0.1667, 0.1678], ["N", 0.5, 0.5, 0.1678], ["N", 0.6667, 0.8333, 0.1678], ["N", 0.5, 0.0, 0.1678], ["N", 0.6667, 0.3333, 0.1678], ["N", 0.8333, 0.6667, 0.1678], ["N", 0.8333, 0.1667, 0.1678], ["Ga", 0.0, 0.5, 0.2068], ["Ga", 0.1667, 0.8333, 0.2068], ["Ga", 0.0, 0.0, 0.2068], ["Ga", 0.1667, 0.3333, 0.2068], ["Ga", 0.3333, 0.6667, 0.2068], ["Ga", 0.3333, 0.1667, 0.2068], ["Ga", 0.5, 0.5, 0.2068], ["Ga", 0.6667, 0.8333, 0.2068], ["Ga", 0.5, 0.0, 0.2068], ["Ga", 0.6667, 0.3333, 0.2068], ["Ga", 0.8333, 0.6667, 0.2068], ["Ga", 0.8333, 0.1667, 0.2068], ["N", 0.1667, 0.6667, 0.2195], ["N", 0.3333, 1.0, 0.2195], ["N", 0.1667, 0.1667, 0.2195], ["N", 0.3333, 0.5, 0.2195], ["N", 0.5, 0.8333, 0.2195], ["N", 0.5, 0.3333, 0.2195], ["N", 0.6667, 0.6667, 0.2195], ["N", 0.8333, 1.0, 0.2195], ["N", 0.6667, 0.1667, 0.2195], ["N", 0.8333, 0.5, 0.2195], ["N", 0.0, 0.8333, 0.2195], ["N", 1.0, 0.3333, 0.2195], ["H", 0.3333, 1.0, 0.2398], ["H", 0.1667, 0.1667, 0.2398], ["H", 0.3333, 0.5, 0.2398], ["H", 0.5, 0.8333, 0.2398], ["H", 0.6667, 0.6667, 0.2398], ["H", 0.6667, 0.1667, 0.2398], ["H", 0.8333, 0.5, 0.2398], ["H", 0.0, 0.8333, 0.2398], ["H", 1.0, 0.3333, 0.2398], ["Si", 0.3235, 0.7879, 0.6845], ["Ba", 0.3185, 0.7944, 0.8557], ["Ba", 0.1598, 0.0594, 0.8476], ["O", 0.1983, 0.853, 0.9639], ["O", 0.9811, 0.0374, 0.9607], ["Ba", 0.3299, 0.9668, 0.6288], ["Si", 0.8178, 0.8458, 0.861], ["O", 0.3245, 0.9613, 0.921], ["Ba", 0.6905, 0.6499, 0.6352], ["O", 0.3596, 0.0343, 0.87], ["O", 0.3066, 0.3809, 0.6563], ["O", 0.361, 0.4514, 0.7618], ["O", 0.7233, 0.7015, 0.6904], ["O", 0.2705, 0.154, 0.802], ["Si", 0.7216, 0.9709, 0.8193], ["O", 0.8256, 0.6773, 0.9639], ["O", 0.8625, 0.2271, 0.5937], ["N", 0.5316, 0.9728, 0.6007], ["O", 0.5764, 0.0113, 0.7377], ["O", 0.4708, 0.3296, 0.6902], ["O", 0.3316, 0.1323, 0.963], ["Si", 0.803, 0.7241, 0.7185], ["O", 0.1907, 0.3583, 0.7197], ["O", 0.445, 0.2455, 0.7607], ["O", 0.7448, 0.0287, 0.6382], ["O", 0.9367, 0.8777, 0.72], ["O", 0.498, 0.4788, 0.5966], ["Si", 0.8224, 0.435, 0.7212], ["O", 0.6613, 0.6937, 0.8606], ["Si", 0.3823, 0.2908, 0.6634], ["O", 0.6842, 0.9173, 0.7885], ["Ba", 0.7263, 0.2511, 0.6385], ["Si", 0.2141, 0.3347, 0.7502], ["O", 0.5067, 0.3331, 0.639], ["Si", 0.6833, 0.152, 0.7521], ["N", 0.64, 0.1938, 0.7839], ["Si", 0.9721, 0.1779, 0.9513], ["Ba", 0.6513, 0.9102, 0.6865], ["O", 0.1869, 0.1736, 0.7535], ["Ba", 0.6393, 0.9062, 0.9233], ["O", 0.2317, 0.7966, 0.7092], ["Si", 0.262, 0.4607, 0.8649], ["O", 0.9071, 0.3877, 0.788], ["O", 0.0344, 0.5062, 0.5936], ["Ba", 0.4654, 0.5272, 0.7145], ["N", 0.8439, 0.9399, 0.8329], ["Ba", 0.1667, 0.5967, 0.9294], ["O", 0.9398, 0.8021, 0.8644], ["O", 0.4881, 0.0134, 0.9635], ["O", 0.7034, 0.7028, 0.7456], ["Ba", 0.7386, 0.3021, 0.9364], ["O", 0.393, 0.6922, 0.6914], ["O", 0.8451, 0.1824, 0.752], ["Ba", 0.3538, 0.3507, 0.9281], ["Ba", 0.0967, 0.4572, 0.687], ["Ba", 0.1139, 0.7217, 0.7601], ["N", 0.8318, 0.5899, 0.7303], ["Ba", 0.3082, 0.5791, 0.6289], ["O", 0.1415, 0.3391, 0.5943], ["Si", 0.6111, 0.3191, 0.7675], ["O", 0.6659, 0.7937, 0.9662], ["O", 0.0099, 0.354, 0.6366], ["N", 0.1468, 0.4925, 0.8794], ["O", 0.2687, 0.1221, 0.6626], ["O", 0.5442, 0.7781, 0.6376], ["Ba", 0.9809, 0.8796, 0.9183], ["Ba", 0.9246, 0.6199, 0.8268], ["Ba", 0.074, 0.8584, 0.6823], ["O", 0.8185, 0.1505, 0.8155], ["O", 0.133, 0.8231, 0.594], ["Si", 0.678, 0.6626, 0.9531], ["O", 0.0966, 0.3412, 0.7692], ["Si", 0.7756, 0.2673, 0.8078], ["O", 0.4443, 0.9485, 0.6763], ["O", 0.5505, 0.5103, 0.9645], ["O", 0.575, 0.9327, 0.8334], ["Si", 0.6283, 0.9136, 0.6172], ["O", 0.3913, 0.5963, 0.8451], ["N", 0.6854, 0.2993, 0.7378], ["O", 0.1216, 0.3102, 0.9622], ["O", 0.003, 0.9704, 0.5921], ["O", 0.9514, 0.4761, 0.9618], ["N", 0.3368, 0.1815, 0.5978], ["Si", 0.5065, 0.6491, 0.8712], ["O", 0.5021, 0.2251, 0.9112], ["Si", 0.4837, 0.3256, 0.606], ["O", 0.984, 0.8405, 0.6357], ["Si", 0.3614, 0.0941, 0.8991], ["O", 0.2087, 0.317, 0.8483], ["Ba", 0.4423, 0.8987, 0.7891], ["O", 0.6924, 0.8443, 0.5959], ["O", 0.6838, 0.6836, 0.922], ["Ba", 0.9173, 0.9724, 0.7724], ["Si", 0.7706, 0.6153, 0.7625], ["O", 0.3454, 0.6506, 0.9612], ["O", 0.408, 0.4888, 0.8839], ["O", 0.8304, 0.9401, 0.8872], ["O", 0.8405, 0.4083, 0.6906], ["Ba", 0.0798, 0.1403, 0.6317], ["Ba", 0.4257, 0.4328, 0.8097], ["O", 0.2159, 0.7175, 0.6592], ["Si", 0.3376, 0.9928, 0.9529], ["O", 0.9694, 0.4458, 0.7369], ["Ba", 0.9373, 0.2231, 0.8671], ["O", 0.2622, 0.984, 0.7605], ["O", 0.9385, 0.1921, 0.9208], ["Si", 0.0087, 0.3574, 0.6045], ["O", 0.225, 0.1156, 0.9017], ["O", 0.7729, 0.3506, 0.833], ["O", 0.9022, 0.7291, 0.7794], ["O", 0.8544, 0.6872, 0.5938], ["N", 0.667, 0.4757, 0.7803], ["O", 0.8298, 0.1612, 0.966], ["Ba", 0.4122, 0.097, 0.7141], ["O", 0.4868, 0.7599, 0.888], ["Si", 0.9941, 0.8279, 0.604], ["Si", 0.9578, 0.3425, 0.7616], ["Si", 0.2869, 0.1302, 0.7713], ["O", 0.1852, 0.749, 0.8091], ["O", 0.6341, 0.3378, 0.596]]}, "definitions": "The barrier for holes is the channel's valence edge less the insulator's, and that for electrons is the insulator's conduction edge less the channel's. By our own rule, the glass's valence edge passes over one filled level for every 20 anions, which in oxides usually puts it 0.2 to 0.7 eV under the highest, and with nitrogen can put it further. Its conduction edge passes over up to as many empty levels that are spread over fewer than ten atoms.", "run_times": ["r²SCAN and HSE06 on the channel's crystal (4 atoms): 11 s on 16 vCPUs (Intel Xeon).", "melt, quench and vibrations of the glass with PET-MAD, 6 runs (102 atoms): 1,307 to 1,697 s each on 4 vCPUs (AMD EPYC).", "r²SCAN relaxation of the glass in the DFT code, 6 runs (102 atoms): 195 to 742 s each on 16 vCPUs (Intel Xeon).", "levels of the glass in the DFT code, once with HSE06 and twice with dielectric-dependent PBE0, 6 runs (102 atoms): 338 to 494 s each on 16 vCPUs (Intel Xeon).", "melt and quench of the insulator on the channel with PET-MAD, 10 runs (288 atoms): 1,045 to 1,647 s each on 16 vCPUs (AMD EPYC).", "r²SCAN relaxation of the stack in the DFT code, 10 runs (378 atoms): 562 to 1,182 s each on 16 vCPUs (AMD EPYC, Intel Xeon)."]}